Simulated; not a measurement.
{"formula": "ZnBeSi2N4", "space_group": "I-4", "property": "surface energy and band edges", "of": {"face": "(1 1 0)", "terminations": ["N, with BeSi at 0.15 Å beneath it as cut", "ZnSiN2, with N at 1.35 Å beneath it as cut"]}, "method": {"name": "r²SCAN on a slab, with HSE06 for the band edges that are marked so", "program": "dft", "known_error": "In our tests on ten faces, ionisation energies were on average 0.4 eV off in HSE06 and 0.8 in r²SCAN, and up to 1.1 and 1.7 too low (MgO), and seven faces' affinities 0.3 and 0.4 eV off on average, and up to 0.9 and 1.2; the surface energy is untested."}, "notes": ["The band edges are the crystal's own, and leave out the face's states in the gap, which either side may hold.", "The cut breaks 8.1 Si–N (1.74 to 1.76 Å), 4.0 Be–N (1.82 Å) and 4.0 Zn–N (1.98 Å) bonds per nm², for the two new faces together.", "The slab's two sides differ, so its energy and stress are their means, and any pair of numbers is in the order of the terminations.", "The slab is bare and stoichiometric. A learned potential (PET-OMat) chose its cut and starting positions, from which r²SCAN relaxed it, with its middle held. A reconstruction may have been missed.", "The remaining notes are on the crystal's structure and ground state.", "The gap in r²SCAN is typically 20 to 30% too narrow, by our tests."], "structure": {"cell": {"a": 4.24, "c": 8.256}, "sites": [["Zn", "2a", 0, 0, 0], ["Be", "2c", 0, 0.5, 0.25], ["Si", "2b", 0, 0, 0.5], ["Si", "2d", 0, 0.5, 0.75], ["N", "8g", 0.219, 0.2311, 0.6336]], "relaxed_in": "r²SCAN", "starting_structure": "a calculated one from the Open Quantum Materials Database", "slab": {"atoms": 48, "thickness_A": 18.0, "surface_cell": {"a": 5.1, "b": 5.1, "gamma": 108.0}}}, "values": {"mean_surface_energy_J_per_m2": 2.42, "ionisation_energy_eV": [7.09, 6.19], "electron_affinity_eV": [3.06, 2.15], "ionisation_energy_hse06_eV": [7.73, 6.72], "electron_affinity_hse06_eV": [2.94, 1.94], "filled_surface_states_above_valence_top_eV": 0.57, "empty_surface_states_below_conduction_bottom_eV": 0.29, "mean_tensile_surface_stress_averaged_over_directions_N_per_m": -0.3, "outer_atoms_move_out_from_slab_middle_A": [{"N": 0.07}, {"N": -0.04, "Zn": -0.04, "Si": -0.26}]}, "ground_state": {"method": "r²SCAN", "program": "dft", "energy_above_hull_meV_per_atom": 51, "magnetic_order": "none"}, "run_times": {"this_property": ["The learned potential PET-OMat, first guess at the structure, which DFT may not use (8 atoms): 8 s on 4 vCPUs (AMD EPYC).", "The learned potential PET-OMat, screening and relaxations of candidate slabs, 4 runs (at most 128 atoms): from 69 s (1 face) to 5.8 min (13 faces) on 16 vCPUs, summing to 11 min.", "r²SCAN single point, 14 runs: from 12 s (56 atoms, 6 k-points, cell with vacuum) to 3.6 min (40 atoms, 143 k-points, cell with vacuum) on 16 vCPUs, summing to 14 min.", "r²SCAN single point, 4 runs: from 8 s (8 atoms, 160 k-points) to 16 s (32 atoms, 9 k-points, cell with vacuum) on 4 vCPUs (AMD EPYC), summing to 48 s.", "r²SCAN single point, 2 runs (8 atoms): 6 s (144 k-points) and 12 s (170 k-points) on 4 vCPUs (AMD EPYC).", "r²SCAN single point, 2 runs: 14 s (8 atoms, 2,574 k-points) and 20 s (32 atoms, 16 k-points, cell with vacuum) on 16 vCPUs.", "r²SCAN relaxation in a fixed cell (32 atoms, 16 k-points, cell with vacuum, 5 steps): 28 s on 4 vCPUs (Intel Xeon 6975P-C).", "r²SCAN relaxation in a fixed cell, 3 runs (cell with vacuum, 5 steps): from 20 s (56 atoms, 8 k-points) to 40 s (88 atoms, 8 k-points) on 16 vCPUs (AMD EPYC), summing to 82 s.", "r²SCAN single point with band energies, 2 runs (cell with vacuum): 42 s (48 atoms, 16 k-points, bands at 38 k-points) and 1.8 min (88 atoms, 10 k-points, bands at 26 k-points) on 16 vCPUs (AMD EPYC).", "r²SCAN single point with band energies, 2 runs (8 atoms, bands at 1 k-point): 4 s (75 k-points) and 4 s (5×5×5 k-mesh) on 4 vCPUs (AMD EPYC).", "HSE06 single point with band energies (8 atoms, 75 k-points, bands at 3 k-points): 9 s on 16 vCPUs (AMD EPYC).", "HSE06 single point, 2 runs (cell with vacuum): 30 s (32 atoms, 9 k-points) and 57 s (56 atoms, 6 k-points) on 16 vCPUs (AMD EPYC).", "Together these used 8.4 vCPU-hours.", "These runs were for 5 cuts of its faces together."]}}